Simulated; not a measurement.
{"formula": "La3Sb5O12", "space_group": "I-43m", "property": "effective masses", "method": {"name": "r²SCAN without spin–orbit coupling or phonons, as the bare bands' conductivity masses, averaged over each edge's carriers at 300 K", "program": "The DFT code and BoltzTraP2 26.3.1"}, "notes": ["The distance to the next band is the least at one k-point, among the states within 0.1 eV of the edge.", "Coordinates of k are in the reciprocal axes of the conventional cell.", "The remaining notes are on the crystal's structure and ground state.", "The gap in r²SCAN is typically 20 to 30% too narrow, by our tests."], "caution": "Some of these results are doubtful; see the notes after them.", "structure": {"cell": {"a": 11.192}, "sites": [["La", "12d", 0.25, 0.5, 0], ["Sb", "8c", 0.2495, 0.2495, 0.2495], ["Sb", "12e", 0.2798, 0, 0], ["O", "24g", 0.0965, 0.0965, 0.3894], ["O", "24g", 0.1372, 0.1372, 0.6693]], "relaxed_in": "r²SCAN", "starting_structure": "a calculated one from the Materials Project"}, "values": {"electron_mass_mₑ": 4.6, "electron_density_of_states_mass_mₑ": 11, "effective_density_of_conduction_states_at_300_K_per_cm3": 9.4e+20, "conduction_bottom_at": "N", "distance_to_the_next_conduction_band_eV": 0.0, "hole_mass_mₑ": 5.5, "hole_density_of_states_mass_mₑ": 10, "effective_density_of_valence_states_at_300_K_per_cm3": 8.5e+20, "valence_top_at": "near k = (0.26, 0.25, 0.25)", "distance_to_the_next_valence_band_eV": 0.0}, "ground_state": {"method": "r²SCAN", "program": "dft", "energy_above_hull_meV_per_atom": 0, "magnetic_order": "none"}, "notes_on_the_results": {"notes": ["The valence band comes within 0.02 eV of its top at N too."], "on_the_method": {"known_error": "We have no test on bands as narrow as its electrons' and holes', whose masses depend strongly on the functional, and whose real carriers often hop as small polarons."}}, "run_times": {"this_property": ["r²SCAN single point with band energies, 6 runs (40 atoms, 3×3×3 k-mesh): from 15 s (bands at 5 k-points) to 4.9 min (bands at 320 k-points) on 16 vCPUs (AMD EPYC), summing to 13 min.", "r²SCAN single point with band energies (40 atoms, 3×3×3 k-mesh, bands at 2 k-points): 24 s on 4 vCPUs (AMD EPYC).", "BoltzTraP2, band interpolation and Boltzmann transport (40 atoms, 12 bands, 154 irreducible k-points): 9 s on 4 vCPUs (AMD EPYC).", "Together these used 3.4 vCPU-hours."]}}